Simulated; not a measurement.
{"material": "amorphous SiO₂/largely crystalline HfO₂ with an oxide layer of 50% Ho and 50% W", "family": "dipole layers between amorphous silica and largely crystalline hafnia", "design": {"dopant": "W", "codopant": "Ho", "share": 50}, "added_cations_1e14_per_cm2": {"Ho": 3.63, "W": 3.63}, "method": "Learned potentials made this structure. NEP89 quenched the two films, and PET-MAD relaxed them, and then, with every mass set to 25 u, melted the middle of the stack at 5000 K, held it at 3200 K for 4.5 ps, cooled it to 1400 K in 9 ps and then to 100 K, and relaxed it. r²SCAN in our DFT code at 500 eV (PAW, Γ point, dipole correction) then relaxed it for up to 12 steps, towards 0.12 eV/Å. Atoms tagged 0 stayed where the potentials put them, and those tagged 2 moved as one body. The undoped stacks' and crystalline oxides' values were calculated beforehand in our DFT code, with the same PAW files. A threshold shift is the vacuum step of a blank, which is the same stack with a layer of HfO₂, less this stack's. The learned potential is poor for open 4f shells, so it melted Y in place of Ho, and only the DFT relaxation tells the two apart. There Ho is trivalent, with its 4f electrons held in the core, so their levels are left out of the gap.", "check_against_measurements": "This method missed its check: for six elements, differences between mean shifts were 0.32 V off, where 0.25 was allowed and predicting no change gives 0.44. That supports a large change's direction, and not its size. The other quantities are unchecked. No measured shift was compared for Ho. No measured shift was compared for W.", "limits": "There is no silicon channel, gate metal or fixed charge, and the layer was put at the interface by hand. The potentials have no explicit long-range electrostatics. PET-MAD's energies favour large dipoles more than r²SCAN's do, so it probably exaggerates differences between layers. The slab's free faces can set its gap. The melt's height is fixed by an assumed volume for each oxide, which the added thickness mostly repeats.", "note": "This is one small glass. Its step scatters from glass to glass by 0.6 to 1.2 V, depending on the layer, so only the mean of many is a prediction. A state's shares are as our DFT code divides it among the atoms, and another division would give other shares.", "caution": "Some of these results are doubtful; see the notes after them.", "zero_of_the_shifts": "The blank only adds HfO₂ to HfO₂, which should shift nothing, yet its vacuum step lies 0.26 ± 0.05 V from that of the stack with no layer, for an unknown cause. So the zero of these shifts is unsure by about that much, and those from the blank were mostly more negative than the measured ones. This layer's mean shift is negative from the blank and positive from the stack with no layer, so the calculation doesn't show which way it moves a threshold.", "threshold_shift_of_all_cells_V": {"mean": -0.226, "standard_error": 0.082, "cells": 126, "mean_from_the_stack_with_no_layer": 0.037}, "r2SCAN": {"vacuum_step_hafnia_less_silica_eV": 0.115, "slab_gap_eV": 3.486, "highest_filled_state_shares": {"O": 0.94, "Si": 0.01, "Hf": 0.01, "Ho": 0.01, "W": 0.03}, "lowest_empty_state_shares": {"O": 0.41, "Si": 0.01, "Hf": 0.05, "Ho": 0.06, "W": 0.47}, "threshold_shift_V": -1.733, "largest_force_left_eV_per_angstrom": 0.104, "dopants": {"Ho": {"effective_coordination_number": 5.05, "oxygen_bond_angstrom": 2.244, "share_of_its_oxygens_on_Si": 0.25, "share_of_its_oxygens_on_Hf": 0.3}, "W": {"effective_coordination_number": 4.16, "oxygen_bond_angstrom": 1.805, "share_of_its_oxygens_on_Si": 0.06, "share_of_its_oxygens_on_Hf": 0.29}}, "Si_O_Si_bridges": 46, "oxygens_on_one_Si": 4, "O_O_bonds": 0}, "structure_from_the_learned_potentials": {"cell_angstrom": [10.5, 10.5, 30.0], "elements": "O O O O Si O Si O O O O O Si O O Si Si Si O Si Si O O O Si O Si O O Si O O O Si O O O O O Si Si O O Si O O O O O Si Si O O O O O O Si Si O Si O O O Si Si O O Si O O Si O O Hf Hf O O O O O O O O O Hf Hf O Hf O Hf Hf Hf Hf O O Hf O Hf O O O O O O O O Hf Hf O Hf Hf Hf O O O Hf O O O O O O Hf O Hf O O O O O O Hf Hf O O O Hf O O O O Hf Hf Ho O W O W O W O O Ho O O O O O W O O O Ho Ho O O O O O", "tags": "10110000110111101011100100001110110111110001000101110100000011100101001011211212112221121211122221221211121222221122222121121111121221211112221211111111111111111111111111", "positions_angstrom": [[2.268, 7.468, 10.274], [8.443, 6.073, 7.783], [7.108, 5.221, 12.802], [4.822, 7.582, 10.29], [9.724, 2.888, 8.265], [2.887, 0.908, 7.969], [4.263, 3.494, 6.937], [10.034, 6.24, 5.774], [0.69, 9.624, 9.981], [0.787, 8.811, 12.283], [4.219, 4.968, 6.27], [10.186, 6.451, 10.174], [3.624, 1.797, 9.153], [4.968, 6.095, 13.988], [3.091, 2.38, 10.612], [7.697, 0.242, 5.794], [0.455, 10.225, 11.483], [8.454, 5.959, 6.15], [5.02, 10.046, 11.679], [2.773, 3.946, 11.174], [6.43, 6.522, 13.553], [3.634, 6.554, 8.132], [2.22, 6.694, 5.968], [7.954, 5.161, 10.308], [1.938, 1.7, 6.883], [7.77, 4.581, 5.56], [6.352, 8.117, 6.054], [4.83, 7.526, 5.91], [9.476, 0.433, 11.592], [5.955, 0.284, 10.543], [8.572, 3.061, 11.873], [3.028, 2.708, 6.181], [8.909, 8.756, 8.917], [9.088, 5.626, 9.222], [8.655, 2.882, 7.077], [9.141, 1.964, 9.493], [6.211, 7.782, 12.488], [1.208, 4.281, 10.878], [1.543, 0.748, 11.996], [8.614, 1.695, 11.012], [7.491, 9.409, 8.438], [9.236, 10.458, 5.351], [0.541, 7.594, 7.868], [1.991, 7.816, 11.867], [6.641, 9.567, 5.322], [3.904, 3.24, 8.529], [10.012, 4.357, 8.899], [6.733, 9.619, 9.816], [6.643, 8.289, 7.637], [3.594, 6.653, 9.743], [8.26, 4.658, 11.855], [3.464, 8.192, 12.427], [7.672, 0.173, 7.429], [1.492, 6.336, 12.38], [0.144, 10.117, 7.636], [0.609, 8.67, 5.467], [5.844, 3.1, 6.766], [0.024, 8.908, 8.716], [0.727, 7.261, 6.268], [7.322, 1.73, 5.242], [0.388, 5.58, 11.4], [3.039, 3.726, 12.748], [3.616, 5.178, 10.473], [1.306, 0.767, 5.711], [0.179, 10.134, 6.005], [4.93, 8.345, 11.731], [0.671, 2.4, 7.684], [9.676, 5.248, 12.39], [3.73, 6.478, 6.534], [7.495, 7.1, 5.508], [4.94, 0.973, 9.523], [7.357, 3.101, 6.149], [2.554, 3.582, 19.043], [5.04, 3.648, 19.211], [7.403, 7.093, 24.33], [1.126, 3.498, 20.582], [7.472, 5.377, 20.955], [8.551, 1.843, 24.757], [9.687, 5.401, 17.457], [8.877, 3.594, 22.945], [10.253, 1.793, 21.091], [10.332, 8.842, 21.073], [3.301, 5.339, 24.755], [0.904, 3.59, 22.752], [0.864, 8.842, 24.71], [1.173, 0.088, 20.519], [8.904, 1.853, 19.394], [8.552, 8.841, 24.758], [6.437, 3.618, 20.675], [6.152, 3.595, 22.745], [4.11, 8.93, 18.891], [3.742, 1.941, 19.49], [1.174, 7.139, 20.601], [7.404, 3.593, 24.331], [3.307, 8.846, 24.754], [6.111, 8.844, 24.699], [4.743, 8.845, 23.224], [7.482, 1.844, 20.899], [9.995, 8.844, 23.235], [3.306, 1.844, 24.754], [5.907, 6.631, 16.807], [3.623, 3.593, 22.937], [4.928, 0.259, 19.247], [4.72, 2.144, 14.367], [2.314, 8.78, 20.184], [3.627, 7.094, 22.945], [4.994, 1.888, 21.139], [4.742, 1.845, 23.224], [7.406, 0.092, 24.331], [0.862, 1.845, 24.712], [9.994, 1.844, 23.237], [2.156, 3.592, 24.334], [6.354, 0.075, 20.708], [7.419, 7.116, 14.701], [8.876, 7.096, 22.939], [6.106, 5.344, 24.702], [2.156, 7.093, 24.335], [6.153, 7.092, 22.743], [0.905, 7.096, 22.751], [4.983, 5.34, 21.131], [3.626, 0.096, 22.938], [1.512, 5.347, 15.978], [3.15, 8.983, 17.057], [2.161, 0.093, 24.336], [2.318, 1.828, 20.966], [6.303, 7.111, 20.635], [7.898, 3.645, 19.151], [2.289, 5.386, 20.895], [7.688, 0.089, 19.132], [0.859, 5.348, 24.703], [4.938, 1.819, 17.209], [8.549, 5.346, 24.754], [4.74, 5.343, 23.226], [3.735, 5.233, 19.494], [6.11, 1.846, 24.698], [4.714, 7.023, 19.245], [10.245, 5.235, 20.933], [8.876, 5.403, 19.41], [0.793, 10.268, 15.737], [8.879, 0.093, 22.945], [0.905, 0.092, 22.755], [6.154, 0.092, 22.745], [8.894, 8.817, 19.348], [9.99, 5.346, 23.23], [6.838, 0.419, 17.129], [5.016, 8.868, 21.021], [3.987, 2.62, 15.912], [10.248, 0.032, 19.07], [6.89, 7.98, 16.355], [8.81, 1.519, 17.321], [0.76, 6.286, 17.275], [8.376, 8.662, 17.242], [2.264, 2.183, 15.946], [0.569, 1.339, 17.294], [10.295, 7.2, 19.128], [7.734, 7.035, 19.146], [5.868, 8.98, 17.846], [0.039, 3.042, 18.923], [6.344, 9.485, 15.474], [2.208, 9.184, 15.537], [4.024, 4.371, 16.009], [2.239, 7.665, 14.602], [3.18, 10.258, 14.474], [3.372, 1.246, 12.832], [3.008, 5.563, 14.293], [2.273, 0.654, 18.743], [0.629, 7.875, 16.575], [7.021, 1.316, 11.116], [2.129, 6.372, 18.548], [7.551, 8.825, 20.883]]}, "structure_after_r2SCAN": {"cell_angstrom": [10.5, 10.5, 30.0], "elements": "O O O O Si O Si O O O O O Si O O Si Si Si O Si Si O O O Si O Si O O Si O O O Si O O O O O Si Si O O Si O O O O O Si Si O O O O O O Si Si O Si O O O Si Si O O Si O O Si O O Hf Hf O O O O O O O O O Hf Hf O Hf O Hf Hf Hf Hf O O Hf O Hf O O O O O O O O Hf Hf O Hf Hf Hf O O O Hf O O O O O O Hf O Hf O O O O O O Hf Hf O O O Hf O O O O Hf Hf Ho O W O W O W O O Ho O O O O O W O O O Ho Ho O O O O O", "tags": "10110000110111101011100100001110110111110001000101110100000011100101001011211212112221121211122221221211121222221122222121121111121221211112221211111111111111111111111111", "positions_angstrom": [[2.196, 7.435, 10.27], [8.443, 6.073, 7.783], [6.968, 5.188, 12.741], [4.744, 7.537, 10.321], [9.724, 2.888, 8.265], [2.887, 0.908, 7.969], [4.263, 3.494, 6.937], [10.034, 6.24, 5.774], [0.676, 9.637, 9.976], [0.672, 8.762, 12.254], [4.219, 4.968, 6.27], [10.143, 6.434, 10.186], [3.596, 1.805, 9.164], [4.772, 6.034, 13.871], [2.996, 2.353, 10.591], [7.697, 0.242, 5.794], [0.387, 10.201, 11.489], [8.454, 5.959, 6.15], [4.982, 10.028, 11.669], [2.673, 3.893, 11.211], [6.266, 6.453, 13.542], [3.634, 6.554, 8.132], [2.22, 6.694, 5.968], [7.908, 5.138, 10.277], [1.938, 1.7, 6.883], [7.77, 4.581, 5.56], [6.352, 8.117, 6.054], [4.83, 7.526, 5.91], [9.414, 0.421, 11.569], [5.924, 0.273, 10.542], [8.525, 3.067, 11.854], [3.028, 2.708, 6.181], [8.907, 8.757, 8.909], [9.063, 5.61, 9.228], [8.655, 2.882, 7.077], [9.129, 1.967, 9.485], [6.108, 7.766, 12.523], [1.095, 4.218, 10.948], [1.467, 0.714, 12.023], [8.576, 1.701, 10.999], [7.491, 9.409, 8.438], [9.236, 10.458, 5.351], [0.541, 7.594, 7.868], [1.904, 7.786, 11.866], [6.641, 9.567, 5.322], [3.904, 3.24, 8.529], [10.012, 4.357, 8.899], [6.708, 9.621, 9.801], [6.643, 8.289, 7.637], [3.52, 6.613, 9.752], [8.167, 4.657, 11.843], [3.351, 8.275, 12.399], [7.672, 0.173, 7.429], [1.431, 6.3, 12.375], [0.144, 10.117, 7.636], [0.609, 8.67, 5.467], [5.844, 3.1, 6.766], [0.024, 8.908, 8.716], [0.727, 7.261, 6.268], [7.322, 1.73, 5.242], [0.306, 5.55, 11.43], [2.957, 3.658, 12.772], [3.493, 5.127, 10.464], [1.306, 0.767, 5.711], [0.179, 10.134, 6.005], [4.842, 8.324, 11.748], [0.671, 2.4, 7.684], [9.562, 5.278, 12.399], [3.73, 6.478, 6.534], [7.495, 7.1, 5.508], [4.905, 0.973, 9.532], [7.357, 3.101, 6.149], [2.328, 3.328, 19.116], [4.811, 3.393, 19.265], [7.161, 6.823, 24.376], [0.893, 3.234, 20.63], [7.246, 5.123, 20.992], [8.309, 1.573, 24.804], [9.476, 5.172, 17.478], [8.635, 3.324, 22.991], [10.014, 1.518, 21.129], [10.093, 8.578, 21.112], [3.059, 5.069, 24.801], [0.661, 3.32, 22.798], [0.622, 8.572, 24.756], [0.928, -0.176, 20.569], [8.668, 1.585, 19.441], [8.31, 8.571, 24.804], [6.212, 3.359, 20.725], [5.91, 3.325, 22.791], [3.879, 8.674, 18.96], [3.499, 1.681, 19.56], [0.93, 6.872, 20.649], [7.162, 3.323, 24.377], [3.065, 8.576, 24.8], [5.869, 8.574, 24.745], [4.501, 8.575, 23.27], [7.249, 1.58, 20.945], [9.753, 8.574, 23.282], [3.064, 1.574, 24.8], [5.682, 6.395, 16.793], [3.38, 3.323, 22.983], [4.697, 0.011, 19.272], [4.509, 1.967, 14.423], [2.075, 8.513, 20.214], [3.385, 6.824, 22.991], [4.761, 1.62, 21.183], [4.5, 1.575, 23.27], [7.164, -0.178, 24.377], [0.62, 1.575, 24.758], [9.752, 1.574, 23.283], [1.914, 3.322, 24.381], [6.116, -0.179, 20.754], [7.218, 6.965, 14.738], [8.634, 6.826, 22.986], [5.864, 5.074, 24.748], [1.914, 6.823, 24.381], [5.911, 6.822, 22.789], [0.663, 6.826, 22.797], [4.753, 5.082, 21.174], [3.384, -0.174, 22.984], [1.318, 5.159, 15.974], [2.96, 8.811, 17.079], [1.919, -0.177, 24.382], [2.084, 1.562, 21.029], [6.07, 6.85, 20.683], [7.688, 3.386, 19.205], [2.057, 5.137, 20.946], [7.449, -0.18, 19.178], [0.617, 5.078, 24.749], [4.8, 1.637, 17.243], [8.307, 5.076, 24.8], [4.498, 5.073, 23.272], [3.504, 4.981, 19.552], [5.868, 1.576, 24.744], [4.485, 6.764, 19.275], [10.011, 4.968, 20.951], [8.637, 5.16, 19.438], [0.596, 10.059, 15.77], [8.637, -0.177, 22.991], [0.663, -0.178, 22.801], [5.912, -0.178, 22.791], [8.658, 8.561, 19.402], [9.748, 5.076, 23.276], [6.616, 0.191, 17.185], [4.775, 8.613, 21.044], [3.804, 2.441, 15.987], [10.018, -0.243, 19.104], [6.647, 7.783, 16.422], [8.589, 1.244, 17.37], [0.547, 6.061, 17.29], [8.16, 8.401, 17.294], [2.097, 1.979, 16.11], [0.339, 1.073, 17.378], [10.062, 6.942, 19.156], [7.486, 6.782, 19.184], [5.642, 8.726, 17.882], [-0.158, 2.725, 18.956], [6.138, 9.309, 15.528], [2.023, 9.005, 15.563], [3.849, 4.2, 16.015], [2.096, 7.502, 14.59], [2.975, 10.113, 14.494], [3.326, 1.035, 12.869], [2.868, 5.406, 14.351], [2.025, 0.403, 18.805], [0.466, 7.668, 16.61], [6.984, 1.32, 11.088], [1.894, 6.107, 18.579], [7.31, 8.564, 20.933]]}, "notes_on_the_results": {"known_limit": "Where our DFT code holds a lanthanide's 4f shell in the core, it uses pslibrary's PAW files with an added f projector. That projector was set by agreement with VASP, so a repeat in VASP isn't wholly independent. "}, "run_times": ["melt and quench of 2 cells with the learned potential PET-MAD, 64 runs (170 atoms): 2,266 to 6,085 s each on 4 vCPUs (AMD EPYC, Intel Xeon).", "r²SCAN relaxation in our DFT code, 127 runs (170 atoms): 151 to 2,371 s each on 16 vCPUs (AMD EPYC, Intel Xeon).", "HSE06 single point in our DFT code, 4 runs (170 atoms): 523 to 592 s each on 16 vCPUs (AMD EPYC)."]}